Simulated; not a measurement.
{"formula": "V2O5", "space_group": "Pnma", "property": "point defect", "of": {"defect": "O vacancy", "site_is_one_of": [["O", "4c", 0.192, 0.25, 0.7076], ["O", "4c", 0.2435, 0.25, 1.0592], ["O", "4c", 0.4378, 0.25, 0.4423], ["O", "8d", 0.0757, 0.4958, 0.316]]}, "method": {"name": "r²SCAN+rVV10 supercell at one k-point, searched from several starting structures in PBEsol, corrected for its size, and set against HSE06's band edges", "program": "VASP 6.6.1, with our DFT code for the band edges and the permittivity, and pydefect 0.10.1 for the correction", "known_error": "Seven anion vacancies' levels were 0.6 eV from measured ones on average; formation energies were 0.5 eV off for Schottky and Frenkel pairs, nearly all in halides, and a like calculation of neutral oxygen vacancies was 0.8 eV off."}, "notes": ["The remaining notes are on the crystal's structure and ground state.", "A crystal with this formula and space group has been made, but this one began from another, predicted structure, and needn't have the same arrangement of atoms.", "In our tests on thirteen oxides of pentavalent V, the gap in r²SCAN was from 13% narrower than the measured one to 30% wider, and more often wider."], "caution": "Some of these results are doubtful; see the notes after them.", "structure": {"cell": {"a": 9.038, "b": 5.846, "c": 7.62}, "sites": [["V", "4c", 0.079, 0.25, 0.1822], ["V", "4c", 0.3211, 0.25, 0.8452], ["O", "4c", 0.192, 0.25, 0.7076], ["O", "4c", 0.2435, 0.25, 1.0592], ["O", "4c", 0.4378, 0.25, 0.4423], ["O", "8d", 0.0757, 0.4958, 0.316]], "relaxed_in": "r²SCAN+rVV10", "starting_structure": "a calculated one from the Materials Project"}, "values": {"stable_charges": null, "transition_levels": null, "formation_energy_with_fermi_level_at_valence_band_top_eV": null, "formation_energy_with_fermi_level_in_mid_gap_eV": null}, "ground_state": {"method": "r²SCAN+rVV10", "program": "our DFT code", "energy_above_hull_meV_per_atom": 55, "magnetic_order": "none"}, "notes_on_the_results": {"notes": ["Charges from +2 to 0 were calculated, in a supercell of 56 atoms whose images lie 9.6 Å apart. There, at one mean-value k-point, away from Γ, VASP relaxed four defect structures with PBEsol, and then, with r²SCAN+rVV10, the best at each charge that the defect held. A relaxation stops, often at its first step in the second functional, once it is predicted to gain under 4 meV more in the first or 8 meV in the second, and that gain is counted. One that runs out of steps may have up to 50 meV left. The size correction (after Kumagai and Oba) uses a static permittivity of 4.6 to 10.2 by axis. Of the four sites that O has, only three were calculated.", "The band edges are HSE06's, by our DFT code, 4.1 eV apart. Aligned by the mean electrostatic potential, HSE06's valence-band top lies 0.66 eV below r²SCAN+rVV10's, and its conduction-band bottom 0.56 eV above r²SCAN+rVV10's, whose gap is 2.85 eV with the supercell's settings. Unless it is said below, a deep level stays put while those edges move, so its depth changes by that edge's shift.", "The defect's levels aren't settled, since at a charge of +2 and 0 the whole cell rearranged. Started from the same rearrangement, the perfect supercell gains nothing that matters in PBEsol, so the rearrangement is the defect's own, and reaches too far for this cell.", "These further numbers aren't settled. A state at a charge of +2 isn't counted, since the whole cell rearranged. r²SCAN+rVV10 has only that state, and so no level. The formation energy in mid-gap is then 1.89 eV, under the conditions of growth that favour the defect most.", "The remaining notes are on the crystal's structure and ground state.", "The crystal's relaxation moved far from the starting structure.", "The crystal lies 55 meV per atom above another structure of this formula, one from our own calculations in space group P4/n.", "Another structure of this formula, a measured one (COD 2020756) in space group Pmmn, lies 42 meV per atom below the crystal."]}, "run_times": {"this_property": ["Our DFT code, r²SCAN single point (28 atoms, 24 k-points): 10 s on 4 vCPUs (AMD EPYC).", "Our DFT code, r²SCAN single point (28 atoms, 96 k-points): 10 s on 16 vCPUs (AMD EPYC).", "Our DFT code, r²SCAN single point with band energies, 3 runs (28 atoms, 24 k-points): from 8 s (bands at 30 k-points) to 10 s (bands at 22 k-points) on 16 vCPUs (AMD EPYC), summing to 28 s.", "Our DFT code, HSE06 single point with band energies (28 atoms, 36 k-points, bands at 2 k-points): 2.7 min on 16 vCPUs (Intel Xeon).", "Our DFT code, r²SCAN single point with band energies (28 atoms, 54 k-points, bands at 4 k-points): 24 s on 4 vCPUs (Intel Xeon).", "Our DFT code, r²SCAN DFPT Γ-point phonons, permittivity and Born charges with their ground state (28 atoms, 24 k-points, further k-points of its own for the field's response): 55 s on 16 vCPUs (Intel Xeon).", "pydefect, finite-size charge corrections, 3 runs: 1 to 3 s each on 4 vCPUs (AMD EPYC), summing to 6 s.", "Its runs, timed or not, include those on the perfect crystal, and any on an element, but not those behind its hull of competing phases."]}}